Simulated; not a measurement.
{"formula": "Sr3Au2", "space_group": "R-3", "property": "Bader charges", "method": {"name": "r²SCAN, with Bader's analysis of the density", "program": "our DFT code", "known_error": "In our tests on over 100 crystals, our DFT code's and VASP's mean charges of an element differed by 0.01 e in the median, and by about 0.3 e at most, in perchlorates, where our DFT code's match a calculation with all the electrons."}, "notes": ["A Bader charge is not an oxidation state: in a salt it's usually smaller, and in an alloy it also counts how the atoms share the space.", "Our own script averages the atoms' charges, and gives any maximum of the density on a bond between two like atoms of a non-metal or metalloid to those atoms.", "Electrons between the atoms, as in an electride, count as an atom's unless the density has a maximum there.", "The values leave out spin–orbit coupling."], "values": {"mean_charges_e": {"Sr": 1.22, "Au": -1.83}, "mean_basin_volumes_Å3": {"Sr": 24.8, "Au": 46.0}}, "structure": {"cell": {"a": 9.653, "c": 18.552}, "sites": [["Sr", "3a", 0, 0, 0], ["Sr", "6c", 0, 0, 0.2006], ["Sr", "18f", 0.0115, 0.2624, 0.5931], ["Au", "18f", 0.0239, 0.6115, 0.5673]], "relaxed_in": "r²SCAN", "starting_structure": "a measured one from the Crystallography Open Database"}, "ground_state": {"method": "r²SCAN", "program": "our DFT code", "energy_above_hull_meV_per_atom": 0, "magnetic_order": "none"}, "run_times": {"this_property": ["Our DFT code, r²SCAN single point with Bader charges (15 atoms, 175 k-points): 15 s on 16 vCPUs (AMD EPYC)."]}}